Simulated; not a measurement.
{"what": "The passage of one Sn atom through monolayer h-BN with no defect.", "series": ["Metals through monolayer h-BN with no defect (the metal changes)", "Sn through openings in monolayer h-BN (the opening changes)", "Sn through sheets with no defect (the sheet changes)"], "method": "Plane-wave PAW DFT in our DFT code, with a smooth cutoff about 510 eV, Gaussian smearing of 0.01 eV, a dipole correction and a search for lower electronic states at each minimum and top. Structures, and every value that names no other method, are from r²SCAN+rVV10 on Γ alone, at its own lattice constant. The values of HSE06+rVV10, rev-vdW-DF2, RPBE are single points at those structures, and not their own minima or saddles. HSE06's rVV10 has our DFT code's own fitted damping. RPBE has no dispersion. The periodic cell is neutral, with one guest, and the sheet free-standing, with no substrate, metal film or field. Energies are static, with no zero-point or thermal terms, and with collinear spin and no spin–orbit coupling.", "search": "The learned potential PET-MAD-S 1.6 proposed the structures: it dropped the atom on up to ten spots of each face (or of one, where they're alike) and put it at 16 random places in the sheet, all within 2.3 Å of the cell's middle, and relaxed 5 ways through, of which 3 had their minima relaxed in DFT. The minima and tops given here were then relaxed in r²SCAN+rVV10, with every atom free and the cell fixed, the tops by a climbing elastic band. The atom was also dropped on any of the usual sites that those lacked in r²SCAN+rVV10 itself. The path is the lowest over all those hops, which may be joined through copies by symmetry. Hops that looked far lower than the highest weren't climbed. No path was tried on which the atom stays behind in place of one of the sheet's, so a lower route may exist.", "lab_check": "The barriers are unchecked, as we found no measured one for a metal's passage through a known opening. Against related measurements, mostly on supported sheets or bulk crystals, r²SCAN+rVV10 missed two of our marks. Taking a top under the free atom's energy plus 0.3 eV as passable, it gave 4 of 5 reported outcomes (3 of them inferred with DFT's help), but not the only one that was blocked, Au at bilayer silica. For K on graphene it gave a binding 46% (0.46 eV) stronger, and a height just over 7% lower, than those on graphite, against marks of 25% and 7%. It met our marks on 6 bond lengths in graphene's holes (1.2% off on average; 4 are EXAFS fits of N-doped carbon powders) and on adatoms' sites and magnetism (5 of 6 right, but not Co's site).", "known_errors": "The search can miss a lower path or minimum. A second one, with other random starts and twice the effort, moved 5 of 58 random cases' barriers by over 0.1 eV: one down by 0.4 eV (53%), and four up by 8 to 14%. Another learned potential led DFT to a barrier over 0.1 eV lower in 2 of 27 (by 4 to 5%), and to such a deeper minimum in 1 of 28 (by 7% of its binding). Cells about twice as large moved 10 barriers by 0.05 eV on average (1.5% of their mean, but 45% of the smallest), and their binding energies by up to 7%, though the cases that depend most on the k-mesh weren't among them. In 4 cases VASP, on the same structures, differed by up to 0.02 eV in the barrier (at most 8%) and up to 0.13 eV in the binding energy (29% of that one).", "definitions": "A minimum counts if the guest has pulled none of the sheet's atoms from its place, or else only where no other was found. A landing is the lowest such one that an atom dropped from that side relaxed into, which can lie within the sheet, or at which the proposed paths stopped at over 0.5 Å from the middle on that side, if the way from there has the same top. A barrier is the path's top over that landing, so it leaves out the energy to get away again afterwards. The binding energy is the free atom's and the empty sheet's, less that of the deepest minimum that counts, which needn't lie on the path. A height is over the sheet's middle plane, as that lies about the atom. The solid metal is β-Sn.", "empty_sheet": {"cell": "B36N36", "unstrained_lattice_constant_A": 2.499, "faces_are_alike": true, "widest_straight_channel_radius_to_the_nuclei_A": 1.44, "buckling_A": 0.01, "cell_moment_muB": {"r²SCAN+rVV10": 0.0, "HSE06+rVV10": 0.0, "rev-vdW-DF2": 0.0, "RPBE": 0.0}, "highest_filled_and_lowest_empty_level_from_the_upper_vacuum_eV": {"r²SCAN+rVV10": [-6.04, -0.84], "HSE06+rVV10": [-6.58, -1.03]}}, "free_atom_moment_muB": {"r²SCAN+rVV10": 2.0, "HSE06+rVV10": 2.0, "rev-vdW-DF2": 2.0, "RPBE": 2.0}, "outcome": "In r²SCAN+rVV10 the cell's moment is 2 μB at the upper landing and 0 at the top, so the barrier assumes that the spin changes freely on the way.", "energies": {"barrier_from_above_eV": {"r²SCAN+rVV10": 8.81, "HSE06+rVV10": 9.06, "rev-vdW-DF2": 8.4, "RPBE": 8.14}, "binding_energy_eV": {"r²SCAN+rVV10": 0.56, "HSE06+rVV10": 0.53, "rev-vdW-DF2": 0.52, "RPBE": 0.04}, "top_over_the_free_atom_eV": {"r²SCAN+rVV10": 8.25, "HSE06+rVV10": 8.52, "rev-vdW-DF2": 7.88, "RPBE": 8.09}, "deepest_minimum_over_the_solid_metal_eV": {"r²SCAN+rVV10": 2.84}, "top_over_the_solid_metal_eV": {"r²SCAN+rVV10": 11.64}}, "agreement": {"barrier_from_above": "The 4 functionals span 0.92 eV (10% of r²SCAN+rVV10's value), and agree on the sign.", "binding_energy": "The 4 functionals span 0.52 eV (93% of r²SCAN+rVV10's value), and agree on the sign.", "top_over_the_free_atom": "The 4 functionals span 0.64 eV (8% of r²SCAN+rVV10's value), and agree on the sign."}, "rates": {"about": "log₁₀ of the passages a second of an atom at the upper landing, by Arrhenius's law with an assumed, and not calculated, attempt frequency of 10¹³ per second. It leaves out getting away on the far side, and the atom's leaving by easier ways.", "at_100_C": {"r²SCAN+rVV10": -106.0, "HSE06+rVV10": -109.4, "rev-vdW-DF2": -100.5, "RPBE": -96.9, "spread_in_decades": 12.4}, "at_400_C": {"r²SCAN+rVV10": -53.0, "HSE06+rVV10": -54.8, "rev-vdW-DF2": -49.9, "RPBE": -47.9, "spread_in_decades": 6.9}}, "landing_from_above": {"height_A": 2.72, "nearest_neighbours_A": {"N": [2.64]}, "guest_hirshfeld_moment_muB": 1.67, "guest_bader_charge_e": 0.03, "largest_move_of_a_sheet_atom_A": 0.2, "cell_moment_muB": {"r²SCAN+rVV10": 2.0, "HSE06+rVV10": 2.0, "rev-vdW-DF2": 2.0, "RPBE": 2.0}, "highest_filled_and_lowest_empty_level_from_the_upper_vacuum_eV": {"r²SCAN+rVV10": [-4.07, -2.42], "HSE06+rVV10": [-4.31, -2.21]}}, "top_of_the_path": {"height_A": -0.82, "nearest_neighbours_A": {"N": [2.0, 2.28], "B": [2.1, 2.23]}, "guest_hirshfeld_moment_muB": 0.0, "guest_bader_charge_e": 1.22, "sheet_bonds_opened": ["B–N from 1.44 to 3.79 Å", "B–N from 1.44 to 3.68 Å"], "largest_move_of_a_sheet_atom_A": 2.85, "cell_moment_muB": {"r²SCAN+rVV10": 0.0, "HSE06+rVV10": 0.0, "rev-vdW-DF2": 0.0, "RPBE": 0.0}, "highest_filled_and_lowest_empty_level_from_the_upper_vacuum_eV": {"r²SCAN+rVV10": [-5.37, -3.63], "HSE06+rVV10": [-5.83, -3.4]}, "energy_of_bending_the_sheet_alone_eV": 14.91}, "path": {"about": "From above to below, in r²SCAN+rVV10. Energies count from the landing from above, and the images' include the smearing's entropy.", "steps": [{"minimum_eV": 0.0, "height_A": 2.72, "nearest_neighbours_A": {"N": [2.64]}}, {"hop": "climbed", "top_eV": 8.81, "images_height_A": [2.72, 2.85, 1.83, 0.95, 0.18, -0.82, -1.99, -2.92, -2.72], "images_eV": [0.0, 0.23, 5.67, 7.17, 6.92, 8.81, 6.26, 0.72, 0.0], "images_cell_moment_muB": [2.0, 2.0, 0.0, 0.0, 0.0, 0.0, 0.0, 2.0, 2.0], "its_dips_relaxed": [{"minimum_eV": 6.83, "height_A": -0.18, "nearest_neighbours_A": {"N": [1.99, 2.01], "B": [2.21, 2.24]}}]}, {"minimum_eV": 0.0, "height_A": -2.72, "nearest_neighbours_A": {"N": [2.64]}}]}, "structures": {"about": "Cartesian positions in Å, from r²SCAN+rVV10, of the guest and of 24 of the sheet's atoms about its way.", "cell": [[14.996, 0.0, 0.0], [-7.498, 12.987, 0.0], [0.0, 0.0, 14.0]], "empty": ["B 0.00 1.44 0.00", "N 1.25 0.72 0.00", "B -1.25 3.61 0.00", "N 0.00 2.89 0.00", "B 2.50 -2.89 0.00", "B 1.25 -0.72 0.00", "N 2.50 -1.44 0.00", "B 2.50 1.44 0.00", "N 3.75 0.72 0.00", "B 1.25 3.61 0.00", "N 2.50 2.89 0.00", "B 3.75 -0.72 0.00", "N -3.75 0.72 0.00", "B -2.50 -2.89 0.00", "N -1.25 -3.61 0.00", "B -3.75 -0.72 0.00", "N -2.50 -1.44 0.00", "B -2.50 1.44 0.00", "N -1.25 0.72 0.00", "N -2.50 2.89 0.00", "B 0.00 -2.89 0.00", "N 1.25 -3.61 0.00", "B -1.25 -0.72 0.00", "N 0.00 -1.44 0.00"], "landing_from_above": ["Sn 1.25 0.72 2.84", "B -0.02 1.45 0.10", "N 1.25 0.72 0.20", "B -1.25 3.61 0.00", "N 0.00 2.89 0.03", "B 2.50 -2.89 0.00", "B 1.25 -0.74 0.10", "N 2.50 -1.44 0.03", "B 2.51 1.45 0.10", "N 3.75 0.72 0.03", "B 1.25 3.61 0.02", "N 2.50 2.89 0.03", "B 3.75 -0.72 0.02", "N -3.75 0.72 -0.01", "B -2.50 -2.89 -0.01", "N -1.25 -3.61 -0.01", "B -3.75 -0.72 -0.01", "N -2.50 -1.44 0.00", "B -2.50 1.44 0.00", "N -1.25 0.72 0.03", "N -2.50 2.89 0.00", "B 0.00 -2.89 0.00", "N 1.25 -3.61 0.00", "B -1.25 -0.72 0.02", "N 0.00 -1.44 0.03"], "top_of_the_path": ["Sn 0.63 -0.52 -1.45", "B -0.04 1.60 0.15", "N 1.17 0.96 -0.21", "B -1.28 3.69 0.53", "N -0.03 2.99 0.46", "B 2.51 -2.93 -0.21", "B 1.62 -2.07 -2.46", "N 2.53 -1.61 -0.80", "B 2.46 1.54 -0.15", "N 3.68 0.74 -0.36", "B 1.24 3.68 0.35", "N 2.49 2.95 0.16", "B 3.70 -0.74 -0.49", "N -3.77 0.77 0.16", "B -2.44 -2.85 -0.44", "N -1.22 -3.64 -0.61", "B -3.75 -0.67 -0.07", "N -2.48 -1.37 -0.34", "B -2.55 1.53 0.29", "N -1.30 0.84 0.09", "N -2.53 2.95 0.50", "B 0.18 -3.36 -1.05", "N 1.26 -3.64 -0.11", "B -1.34 -0.51 -0.39", "N 0.61 -2.94 -2.35"]}, "run_times": ["relaxation with r²SCAN+rVV10 in our DFT code (2 atoms): 4 s on 8 vCPUs (AMD EPYC).", "starting structures, relaxed by the learned potential PET-MAD-S 1.6 (72 atoms): 69 s on 4 vCPUs (AMD EPYC).", "r²SCAN+rVV10 relaxations in our DFT code, with searches for lower electronic states, 13 runs (72 to 73 atoms): 25 to 254 s each on 16 vCPUs (AMD EPYC, Intel Xeon).", "a search for resting places and paths, by the learned potential PET-MAD-S 1.6 (73 atoms): 1,631 s on 8 vCPUs (AMD EPYC).", "r²SCAN+rVV10 climbing elastic band in our DFT code, with a search for lower electronic states at its top, 5 runs (73 atoms): 836 to 2,584 s each on 16 vCPUs (AMD EPYC, Intel Xeon).", "single points in our DFT code, with searches for lower electronic states, by r²SCAN+rVV10, rev-vdW-DF2, RPBE, 4 runs (1 to 73 atoms): 69 to 323 s each on 16 vCPUs (AMD EPYC, Intel Xeon).", "HSE06+rVV10 single point in our DFT code, started from r²SCAN+rVV10's, with searches for lower electronic states, 4 runs (1 to 73 atoms): 18 to 29 s each on one H200.", "single points in our DFT code, with searches for lower electronic states, by r²SCAN+rVV10 (72 atoms): 176 s on 16 vCPUs (Intel Xeon).", "r²SCAN+rVV10 relaxation of the solid metal in our DFT code (2 atoms): 38 s on 8 vCPUs (AMD EPYC)."]}